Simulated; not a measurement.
{"formula": "Nb2Ru5GaSi2", "space_group": "P4/mbm", "property": "Mössbauer parameters", "of": {"nucleus": "99Ru"}, "method": {"name": "r²SCAN", "program": "dft", "known_error": "In our tests its isomer shifts missed 11 measured ones by 0.06 mm/s on average, of a range of 1.9."}, "notes": ["The parameters are for atoms at rest. Velocities are for the γ ray of 89.4 keV. The coupling is eQVzz, for the excited level's tabulated quadrupole moment Q of +231 mb (Stone, IAEA, INDC(NDS)-0833, 2021). A site's number counts its element's sites in the structure's order.", "The isomer shift is against Ru metal, from the density at the nucleus by a straight line that is fitted to the measured shifts of 11 sites. Four of those are complex ions, which we calculated in salts of our own choice. We haven't compared this nucleus's calculated couplings with measured ones."], "structure": {"cell": {"a": 9.639, "c": 3.082}, "sites": [["Nb", "4g", 0.1741, 0.6741, 0], ["Ru", "2c", 0, 0.5, 0.5], ["Ru", "8j", 0.0639, 0.2053, 0.5], ["Ga", "2a", 0, 0, 0], ["Si", "4g", 0.3707, 0.8707, 0]], "relaxed_in": "r²SCAN", "starting_structure": "a calculated one from the Alexandria database"}, "values": {"sites": {"Ru1": {"isomer_shift_mm_per_s": -0.21, "quadrupole_coupling_mm_per_s": 0.74, "Vzz_1e21_V_per_m2": 9.56, "asymmetry": 0.71, "Vzz_axis": "along c"}, "Ru2": {"isomer_shift_mm_per_s": -0.38, "quadrupole_coupling_mm_per_s": -0.38, "Vzz_1e21_V_per_m2": -4.91, "asymmetry": 0.24, "Vzz_axis": "at right angles to c"}}, "mean_isomer_shift_mm_per_s": -0.34}, "ground_state": {"method": "r²SCAN", "program": "dft", "energy_above_hull_meV_per_atom": 84, "magnetic_order": "none"}, "notes_on_the_results": {"notes": ["By Löwdin's projections, Ru1's d orbitals hold 7.49 electrons, and dxy + dx²−y² − (dxz + dyz)/2 − dz² is +0.09, with z along the axis of Vzz; Ru2's d orbitals hold 7.47 electrons, and dxy + dx²−y² − (dxz + dyz)/2 − dz² is −0.06, with z along the axis of Vzz. These counts move charge from anions to cations, so they compare only between sites with like neighbours, and to about 0.03 electron. A positive imbalance makes Vzz more positive, but uneven p orbitals, which aren't counted, often outweigh it."]}, "run_times": {"this_property": ["r²SCAN single point with electric field gradients, 2 runs (20 atoms): 15 s (324 k-points) and 25 s (650 k-points) on 16 vCPUs (Intel Xeon).", "r²SCAN single point (20 atoms, 324 k-points): 36 s on 16 vCPUs (Intel Xeon).", "Together these used 20 vCPU-minutes."]}}